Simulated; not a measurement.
{"formula": "Y2ZrNi2", "space_group": "Immm", "property": "orbital make-up of the electronic states", "method": {"name": "r²SCAN, with Löwdin's projections of the states", "program": "our DFT code", "known_error": "In our tests on 61 crystals, our DFT code and VASP agreed within 0.05 eV on a centre and 1 point on a share nine times in ten, but another choice of orbitals often changes a share by 10 to 60% of itself, and typically moves a centre by 0.1 eV, or by 0.3 for an early metal's d and 0.7 for a metal's p."}, "notes": ["Our DFT code projects the states on free atoms' orbitals, made orthogonal by Löwdin's method, and our own script averages over energy, so counts and shares are approximate.", "A shell's centre is the mean energy of the middle 80% of its filled states, over all its element's atoms, and its marks are the means around their 10% and 90% points. Its count includes its share of the bonds, so a formally empty shell has one too.", "Energies are from the Fermi level, and states are counted down to −12 eV, or −17 for Y 4d and Zr 4d. A shell may have gaps between its marks, so its centre is a mean and needn't be a level. Weight in a distant band can pull a mark far out, and the centre too.", "Densities of states are of both spins, and are converged to about 5%, except beside narrow peaks and in dips. Those at the Fermi level are averaged over about 0.1 eV, so beside a steep edge they take in its tail.", "The rest of the states lies in shells that aren't named, such as most elements' outer s, or in no orbital, as between the atoms. Most metals' empty p shells aren't projected on, so their neighbours' counts and shares take in part of that weight.", "The d shell of Y is wide enough to take in part of the neighbours' states, so its weight in the filled states and at the Fermi level can be too high."], "structure": {"cell": {"a": 3.643, "b": 6.058, "c": 9.533}, "sites": [["Y", "4i", 0, 0, 0.3021], ["Zr", "2b", 0, 0.5, 0.5], ["Ni", "4g", 0, 0.2947, 0]], "relaxed_in": "r²SCAN", "starting_structure": "a calculated one from the Alexandria database"}, "values": {"filled_shells": {"Y 4d": {"electrons_per_atom": 2.1, "centre_eV": -1.74, "lower_mark_eV": -3.5, "upper_mark_eV": -0.2}, "Zr 4d": {"electrons_per_atom": 3.2, "centre_eV": -1.8, "lower_mark_eV": -3.3, "upper_mark_eV": -0.3}, "Ni 3d": {"electrons_per_atom": 8.9, "centre_eV": -2.16, "lower_mark_eV": -3.0, "upper_mark_eV": -1.3}}, "states_at_the_fermi_level_per_eV_per_atom": 0.94, "mean_states_per_eV_per_atom_in_ranges_from_the_fermi_level": {"−1.5 to 0 eV": 0.81, "−0.3 to 0 eV": 0.96, "0 to 0.3 eV": 0.88, "0 to 1.5 eV": 0.99}, "shares_at_the_fermi_level_percent": {"Y 4d": 43, "Zr 4d": 22, "Ni 3d": 16, "the rest": 19}, "states_at_the_fermi_level_per_eV_per_atom_of_its_element": {"Y 4d": 1.0, "Zr 4d": 1.04, "Ni 3d": 0.38}}, "ground_state": {"method": "r²SCAN", "program": "our DFT code", "energy_above_hull_meV_per_atom": null, "magnetic_order": "antiferromagnetic"}, "notes_on_the_results": {"notes": ["Within 1.5 eV of the Fermi level the density of states, per eV and atom and averaged over about 0.1 eV, is highest (1.22) at the lower end of that range. Within 1.5 eV of the Fermi level it is lowest (0.65) at −1.35 eV.", "The remaining notes are on the crystal's structure and ground state.", "The spin density's absolute value adds up to 1.13 μB per formula unit, and the moments within atomic spheres, without their signs, to 0.24. Before it's relaxed, this state lies 7.4 meV per atom below the one without spin. DFT often gives a metal weak moments that the real one lacks, so this one's may not be real.", "The energy above the hull has no value, since the competing phases weren't searched for spins that no one atom holds, which could lower them too. The crystal's state without spin lies at least 63 meV per atom above the hull, by our list of measured and predicted phases in the same method, and perhaps much more."]}, "run_times": {"this_property": ["Our DFT code, r²SCAN single point with density of states (10 atoms, 240 k-points, 1,386-point k-mesh for the density of states, spin-polarised): 7.3 min on 4 vCPUs (Intel Xeon).", "Our DFT code, r²SCAN single point with density of states (10 atoms, 240 k-points, 1,386-point k-mesh for the density of states, spin-polarised): 4.4 min on 16 vCPUs (Intel Xeon).", "Together these used 1.7 vCPU-hours."]}}